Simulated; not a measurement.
{"formula": "CaBiO3", "space_group": "R3", "property": "relaxed structure and formation energy", "method": {"name": "r²SCAN", "program": "dft", "known_error": "On oxides and halides in our tests, it missed measured formation enthalpies by 0.07 eV per atom and volumes by 1% on average. Its competing phases and elements may have used any of our builds. Put on one zero, their energies agreed within 0.13 meV per atom in nine of ten, but about one magnetic run in fifty ended in another state."}, "notes": ["A learned potential took the relaxation's first steps, and DFT finished it. No distortion of lower symmetry was looked for, except any that an order of spins or orbitals brings, so the crystal may be unstable against one.", "The values with spin–orbit coupling rest on a further run, with no atom moved. All the others leave it out. In our tests on four compounds of Pb, formation energies lay 0.12 eV per atom below measured enthalpies on average without the coupling, and 0.03 below with it.", "The hull is built from a list of measured and predicted phases of these elements, in the same method. Most of those were relaxed by a learned potential and then loosely by DFT, which in a few left the potential's cell as it was.", "Without spin–orbit coupling, which lowers free atoms of Tl, Pb, Bi and Po, the cohesive energy is too high.", "A label such as Ca1 counts that element's sites, in the structure's order.", "The formation energy is relative to fcc Ca, rhombohedral Bi and O₂ molecules.", "The gap in r²SCAN is typically 20 to 30% too narrow, by our tests."], "values": {"formation_energy_eV_per_atom": -2.015, "energy_above_hull_meV_per_atom": 0, "cohesive_energy_eV_per_atom": 4.59, "band_gap_eV": 2.26, "gap_is_direct": false, "least_direct_gap_eV": 2.42, "density_g_per_cm3": 6.66, "volume_Å3_per_atom": 14.81, "magnetic_order": "none", "formation_energy_with_spin_orbit_eV_per_atom": -1.923, "band_gap_with_spin_orbit_eV": 2.23, "least_direct_gap_with_spin_orbit_eV": 2.39, "dimensions_of_bonding": 3, "is_polar": true, "nearest_neighbours_Å": {"Bi–O": 2.08, "Ca–O": 2.3}, "neighbours": {"Ca1": "6 O (3 at 2.35 and 3 at 2.45 Å)", "Ca2": "6 O (3 at 2.30 and 3 at 2.38 Å) [CaO₆ octahedron, angles 80 to 106°]", "Bi1": "6 O (3 at 2.30 and 3 at 2.48 Å)", "Bi2": "6 O (3 at 2.08 and 3 at 2.17 Å) [BiO₆ octahedron, angles 78 to 100°]", "O1": "2 Bi at 2.08 and 2.48 Å and 2 Ca at 2.38 and 2.45 Å", "O2": "2 Bi at 2.17 and 2.30 Å and 2 Ca at 2.30 and 2.35 Å"}, "shortest_distances_of_other_pairs_Å": {"Bi–Bi": 3.16, "Ca–Ca": 3.29, "Ca–Bi": 3.47}, "lowest_mixture_of_other_formulas": [{"formula": "Ca4Bi2O9", "space_group": "P2_1/c", "share_of_atoms": 0.643, "formation_energy_eV_per_atom": -2.258, "structure_is_by_analogy": true}, {"formula": "CaBi2O4", "space_group": "C2/c", "share_of_atoms": 0.2, "formation_energy_eV_per_atom": -1.875, "structure_is_from": "the Materials Project"}, {"formula": "Bi4O7", "space_group": "P-1", "share_of_atoms": 0.157, "formation_energy_eV_per_atom": -1.197, "structure_is_from": "the Materials Project"}], "energy_above_that_mixture_meV_per_atom": -1}, "structure": {"cell": {"a": 5.881, "c": 14.836}, "sites": [["Ca", "3a", 0, 0, 0], ["Ca", "3a", 0, 0, 0.2218], ["Bi", "3a", 0, 0, 0.5028], ["Bi", "3a", 0, 0, 0.7159], ["O", "9b", 0.0677, 0.3403, 0.7813], ["O", "9b", 0.0711, 0.6801, 0.2821]], "relaxed_in": "r²SCAN", "before_relaxation": {"source": "a calculated one from the Open Quantum Materials Database", "space_group": "R3", "cell": {"a": 5.87, "c": 14.912}, "sites": [["Ca", "3a", 0, 0, 0], ["Ca", "3a", 0, 0, 0.2223], ["Bi", "3a", 0, 0, 0.5009], ["Bi", "3a", 0, 0, 0.7148], ["O", "9b", 0.0651, 0.3436, 0.7809], ["O", "9b", 0.0662, 0.6788, 0.2822]]}}, "notes_on_the_results": {"notes": ["Through its 6 O, each Ca shares a face with 1 Ca, edges with 3 Bi, and corners with 3 Ca (Ca–O–Ca 108°) and 6 Bi. Through its 6 O, each Bi shares a face with 1 Bi, edges with 3 Ca, and corners with 6 Ca and 3 Bi (Bi–O–Bi 115°).", "Another structure of this formula, one from the Materials Project in space group P2_1/c, lies 20 meV per atom above the crystal.", "The relaxed crystal is itself among the listed phases, one from OQMD.", "No moments survive from a start with parallel spins.", "The band gap is indirect, from a point near k = (0.1, 0.14, 1.48) to the zone-boundary point k = (0, 0.5, 1). The least direct gap lies at a point near k = (0.11, 0.22, 1.33). Here k is in the reciprocal axes of the conventional cell."]}, "run_times": {"relaxation_and_ground_state": ["The learned potential PET-MAD, first guess at the structure, which DFT may not use (10 atoms): 12 s on 4 vCPUs (AMD EPYC).", "r²SCAN single point, 3 runs (10 atoms): from 7 s (50 k-points) to 19 s (320 k-points) on 4 vCPUs (AMD EPYC), summing to 39 s.", "r²SCAN relaxation (10 atoms, 4×4×4 k-mesh, 8 steps): 12 s on 4 vCPUs (AMD EPYC).", "r²SCAN single point with band energies, 3 runs (10 atoms, 4×4×4 k-mesh): from 10 s (bands at 30 k-points) to 17 s (bands at 81 k-points) on 4 vCPUs (AMD EPYC), summing to 41 s.", "r²SCAN+SOC single point with band energies (10 atoms, 50 k-points, bands at 11 k-points): 8 s on 16 vCPUs (AMD EPYC).", "Together these used 9.1 vCPU-minutes."]}}